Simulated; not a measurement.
{"formula": "C5H11NO5S", "space_group": "P-1", "property": "band gap under pressure", "method": {"name": "r²SCAN+rVV10, from cells of slightly less and more volume with the shape and atoms relaxed, at 0 K", "program": "dft", "known_error": "In our tests of r²SCAN on nine mostly stiff crystals without moments, the gap's dE/d ln V was on average 1.0 eV from the measured one and its dE/dP 7 meV per GPa, though a soft crystal's error per GPa can be many times that."}, "notes": ["Its molecules, chains or layers are only weakly bound to one another, so the modulus, and any slope per GPa, is rough.", "The remaining notes are on the crystal's structure and ground state.", "In a crystal of molecules, the gap in r²SCAN+rVV10 was typically 35 to 45% narrower than by G₀W₀ in our tests."], "caution": "Some of these results are doubtful; see the notes after them.", "values": {"gap_slope_with_pressure_meV_per_GPa": 12.8, "gap_slope_with_log_volume_eV": -0.19, "least_direct_gap_slope_with_log_volume_eV": -0.89, "hydrostatic_bulk_modulus_GPa": 15.0}, "structure": {"cell": {"a": 7.241, "b": 7.271, "c": 8.9, "alpha": 68.23, "beta": 90.68, "gamma": 64.94}, "sites": [["C", "2i", -0.0075, -0.0013, 0.2183], ["C", "2i", 0.1467, 0.0917, 0.2015], ["C", "2i", 0.3734, 0.9126, 0.259], ["C", "2i", 0.3998, 0.4042, 0.7856], ["C", "2i", 0.4791, 0.9833, 0.7588], ["H", "2i", 0.0199, 0.9034, 0.1433], ["H", "2i", 0.0899, 0.7071, 0.4034], ["H", "2i", 0.0962, 0.1483, 0.4185], ["H", "2i", 0.1644, 0.8619, 0.8281], ["H", "2i", 0.1198, 0.2029, 0.0715], ["H", "2i", 0.2642, 0.3731, 0.7927], ["H", "2i", 0.3191, 0.1097, 0.7028], ["H", "2i", 0.3997, 0.4864, 0.8659], ["H", "2i", 0.3993, 0.7989, 0.3889], ["H", "2i", 0.3883, 0.5133, 0.6579], ["H", "2i", 0.4914, 0.8847, 0.8891], ["O", "2i", 0.0086, 0.8619, 0.3861], ["O", "2i", 0.2276, 0.4315, 0.4084], ["O", "2i", 0.209, 0.5003, 0.1123], ["O", "2i", 0.4095, 0.7969, 0.1567], ["O", "2i", 0.4795, 0.1578, 0.3314], ["N", "2i", 0.103, 0.228, 0.2976], ["S", "2i", 0.247, 0.3509, 0.2814]], "relaxed_in": "r²SCAN+rVV10", "starting_structure": "a measured one from the Crystallography Open Database"}, "ground_state": {"method": "r²SCAN+rVV10", "program": "dft", "energy_above_hull_meV_per_atom": 253, "band_gap_eV": 5.67, "magnetic_order": "none"}, "notes_on_the_results": {"notes": ["With 2% less and more volume (steps of 0.02 in ln V), and the shape and atoms relaxed, the pressure changes by +0.33 and −0.27 GPa, which is a bulk modulus of 15.0 GPa. Each 1% of volume changes a by 0.27%, b by 0.29% and c by 0.47%, and the angles too.", "The r²SCAN+rVV10 gap changes by +2 meV when squeezed and by −6 meV when stretched, so dE/d ln V is −0.19 eV and dE/dP is 12.8 meV per GPa. The two sides differ, so that slope is rough.", "The least direct gap changes by +16 meV when squeezed and by −20 meV when stretched, so its dE/d ln V is −0.89 eV and its dE/dP is 59.3 meV per GPa.", "A slope of under 1 eV in the volume is within the method's error, so even its sign is unsure.", "The remaining notes are on the crystal's structure and ground state.", "Another structure of this formula, in space group P2_12_12_1, made of separate C₅H₁₀ON and HSO₄ groups, lies 106 meV per atom below the crystal."]}, "run_times": {"this_property": ["r²SCAN+rVV10 relaxation in a fixed cell, 11 runs (46 atoms, 100 k-points): from 19 s (4 steps) to 2.2 min (10 steps) on 16 vCPUs, summing to 13 min.", "r²SCAN+rVV10 single point with band energies, 3 runs (46 atoms, 36 k-points, bands at 49 k-points): 8 to 20 s each on 16 vCPUs, summing to 44 s.", "Together these used 3.7 vCPU-hours."]}}